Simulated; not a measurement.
{"formula": "RuS2", "space_group": "Pa-3", "property": "electronic permittivity and Born charges", "method": {"name": "HSE06 perturbation theory, with the ions held, on the structure from r²SCAN", "program": "our DFT code", "known_error": "In our tests of HSE06 on 19 crystals without moments, the electronic permittivity was typically 2% from the measured one, and at worst 35% too low."}, "notes": ["The indices and the reflectance, at normal incidence, hold well below the gap and above the vibrations, and the polarisability is by Clausius and Mossotti's relation.", "Tensors have x along a and y in the plane of a and b, and a Born tensor is that of the atom at its site's listed position, with a row for each direction of the field.", "The structure's stability wasn't tested in HSE06."], "caution": "Some of these results are doubtful; see the notes after them.", "structure": {"cell": {"a": 5.632}, "sites": [["Ru", "4a", 0, 0, 0], ["S", "8c", 0.3879, 0.3879, 0.3879]], "relaxed_in": "r²SCAN", "starting_structure": "a measured one from the Crystallography Open Database"}, "values": {"electronic_permittivity": 11.8, "refractive_index": 3.43, "principal_refractive_indices": [3.431, 3.431, 3.431], "birefringence": 0.0, "reflectance_below_the_gap": 0.301, "electronic_polarisability_Å3_per_formula_unit": 8.34, "electronic_permittivity_tensor": [[11.8, 0, 0], [0, 11.8, 0], [0, 0, 11.8]], "born_charges_e": [{"site": "Ru", "mean": -3.07, "tensor": [[-3.07, -0.42, -0.15], [-0.15, -3.07, -0.42], [-0.42, -0.15, -3.07]]}, {"site": "S", "mean": 1.54, "tensor": [[1.54, 0.3, 0.18], [0.18, 1.54, 0.3], [0.3, 0.18, 1.54]]}]}, "ground_state": {"method": "r²SCAN", "program": "our DFT code", "energy_above_hull_meV_per_atom": 0, "magnetic_order": "none"}, "notes_on_the_results": {"notes": ["Where the gap without exact exchange is narrow or closed, as it is here, HSE06's electronic permittivity can be far off.", "The remaining notes are on the crystal's structure and ground state.", "An estimate puts this formula's other structure higher. It rests on a stored DFT result in ABINIT's r²SCAN, shifted by a fit to the scale of our DFT code's r²SCAN. Only the shift depends on a structure that a learned potential relaxed.", "At its size, the gap in r²SCAN is typically 20 to 40% too narrow, by our tests, and can be under half the real one."]}, "run_times": {"this_property": ["Our DFT code, HSE06 single point (12 atoms, 54 k-points): 11 s on 16 vCPUs (AMD EPYC).", "Our DFT code, HSE06 DFPT permittivity and Born charges with their ground state (12 atoms, 54 k-points): 1.8 min on 16 vCPUs (AMD EPYC).", "Together these used 31 vCPU-minutes."]}}